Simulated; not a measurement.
{"formula": "CoV2Te6", "space_group": "C2/m", "property": "band gap", "method": {"name": "HSE06, without phonons or spin–orbit coupling", "program": "dft", "known_error": "In our tests HSE06 left no gap in two magnets that are measured to have one of about 1 eV or more."}, "notes": ["The calculation keeps the crystal's symmetry, so it could miss a gap that needs orbitals or charges to order, or atoms to pair.", "The remaining notes are on the crystal's structure and ground state.", "r²SCAN+rVV10 can give a metal moments that are too large, or that the real one lacks, and can choose the wrong order."], "caution": "The crystal's structure or ground state is in some doubt; see the notes after the results.", "structure": {"cell": {"a": 14.262, "b": 3.629, "c": 8.95, "beta": 103.89}, "sites": [["Co", "2a", 0, 0, 0], ["V", "4i", 0.3151, 0, 0.6413], ["Te", "4i", 0.0375, 0, 0.2924], ["Te", "4i", 0.3216, 0, 0.3462], ["Te", "4i", 0.3709, 0, 0.9587]], "relaxed_in": "r²SCAN+rVV10", "starting_structure": "a calculated one from the Open Quantum Materials Database"}, "values": {"band_gap_eV": 0.0}, "ground_state": {"method": "r²SCAN+rVV10", "program": "dft", "energy_above_hull_meV_per_atom": 86, "band_gap_eV": 0.0, "band_gap_with_spin_orbit_eV": 0.0, "magnetic_order": "antiferromagnetic", "kind_of_order_is_decided_in_this_method": false}, "notes_on_the_results": {"notes": ["The remaining notes are on the crystal's structure and ground state.", "The crystal's relaxation moved far from the starting structure.", "The magnetic order is undecided, since the lowest states are too close to rank with confidence."]}, "run_times": {"this_property": ["HSE06 single point with band energies, 2 runs (18 atoms, 48 k-points, bands at 10 k-points, spin-polarised): 1.7 to 1.8 min each on 32 vCPUs (AMD EPYC).", "PBEsol+U single point, 8 runs (18 atoms, 12 k-points, spin-polarised): 15 to 69 s each on 4 vCPUs (AMD EPYC), summing to 4.3 min.", "PBEsol+U search for the lowest filling of the orbitals (18 atoms, 12 k-points, spin-polarised, light settings): 5.1 min on 4 vCPUs (AMD EPYC).", "Together these used 2.5 vCPU-hours."]}}